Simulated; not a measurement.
{"formula": "Co2Pd6Cu", "space_group": "P-6m2", "property": "magnetocrystalline anisotropy and orbital moments", "method": {"name": "r²SCAN with spin–orbit coupling, in the projected form, by second variation, summed by tetrahedra", "program": "dft", "known_error": "On 20 ferromagnetic metals in our tests, given their measured structures and orders, it had the measured easy direction for 16 and the anisotropy constant within a factor of two for 10, but another order can reverse its sign. r²SCAN has no unique form for spins that can tilt. On 60 random magnets with small cells, in the DFT code but with smearing, older PAW data and coarser k-meshes, the spin–orbit part in its multicollinear form, which we trust less, differed from the projected form's by a median of 21%, and had the other sign for 6. In the projected form, second variation came within 10% of self-consistent runs for 56 of the 58 of those that had both."}, "notes": ["The anisotropy is for 0 K, and includes the dipolar energy. We haven't tested the orbital moments against measurements.", "An element's sites are numbered as they come in the structure.", "The remaining notes are on the crystal's structure and ground state.", "r²SCAN puts the magnetic metals Cr, Fe and Co too low in energy beside many of their compounds, so one that has been made can seem unstable, most of all where that element is among its competing phases.", "r²SCAN can give a metal moments that are too large, or that the real one lacks, and can choose the wrong order."], "structure": {"cell": {"a": 2.703, "c": 19.969}, "sites": [["Co", "2g", 0, 0, 0.3284], ["Pd", "2g", 0, 0, 0.1058], ["Pd", "2h", "1/3", "2/3", 0.2245], ["Pd", "2h", "1/3", "2/3", 0.4323], ["Cu", "1c", "1/3", "2/3", 0]], "relaxed_in": "r²SCAN", "starting_structure": "a calculated one from the Alexandria database"}, "values": {"anisotropy_constant_MJ_per_m3": 2.01, "anisotropy_energy_meV_per_magnetic_atom": 0.79, "easy_axis": "c", "direction_is_clear_of_the_k_point_error": true, "orbital_moments_μB": {"spins along c": {"Co": 0.112, "Pd1": 0.011, "Pd2": 0.034, "Pd3": 0.029}, "spins along a": {"Co": 0.076, "Pd1": 0.007, "Pd2": 0.032, "Pd3": 0.028}}}, "ground_state": {"method": "r²SCAN", "program": "dft", "energy_above_hull_meV_per_atom": 74, "magnetic_order": "antiferromagnetic"}, "notes_on_the_results": {"notes": ["In the calculated order, spins are parallel out to 5.41 Å, and opposed in all of the Co–Co pairs at 6.85 Å and in none at 7.15 Å. The real crystal's pattern can be another.", "Spin–orbit coupling is added to the collinear state by second variation. In r²SCAN the spin moments within atomic spheres are Co ±2.25, Pd1 ±0.08, Pd2 ±0.30, Pd3 ±0.25 μB.", "The easy axis is c. Spins at right angles to it, along a, cost 0.79 meV per magnetic atom more, so K = 2.01 MJ/m³, to within about 0.13 from the k-points and how they are summed.", "In meV per magnetic atom, the energy along a less that along c is made of +0.89 from spin–orbit coupling in second variation with smearing, +0.01 from removing the smearing and −0.11 from the dipolar fields between the atoms (without a sample's shape). Half the change in each element's spin–orbit energy is Co +0.56, Pd +0.34, Cu −0.01. That splits what two elements cause together equally between them, and would add up to the first part if second order were exact.", "Orbital moments are means over a site's atoms, projected on orthogonalised (Löwdin) atomic orbitals, in second variation, and positive where parallel to the atom's spin.", "The dipolar part is summed over the spin density of the run without spin–orbit coupling. It leaves out each atom's field on itself, taking an atom to be all the points that lie nearest to it.", "In its projected form, r²SCAN sees the spin density only along the direction that is being tested, so a tilt of the spins away from that direction has no exchange field.", "By the DFT code's own check, the state without spin–orbit coupling may be unstable. No lower one was sought, and it could have another anisotropy.", "The finest k-mesh has 10,584 points. The directions' energies are summed on it by tetrahedra, which have no smearing but converge more slowly with the k-mesh. The density, the spin and orbital moments and the elements' shares have a Gaussian smearing of 0.1 eV. The PAW data and the cutoff, of 561 eV, are the defaults of the DFT code."]}, "run_times": {"this_property": ["r²SCAN single point (9 atoms, 392 k-points, spin-polarised): 52 s on 4 vCPUs (Intel Xeon).", "NumPy and SciPy, dipolar sum over the spin density: 5 s on 4 vCPUs (Intel Xeon).", "r²SCAN single point with force-theorem magnetic anisotropy, continued from the converged state, 3 runs (9 atoms, 392 k-points, spin-polarised): from 1.9 min to 18 min (10,584-point k-mesh for the non-self-consistent bands) on 4 vCPUs (Intel Xeon), summing to 26 min.", "Together these used 1.8 vCPU-hours."]}}